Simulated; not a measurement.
{"formula": "LiAsF6", "space_group": "R-3", "property": "point defect", "of": {"defect": "O on F's site"}, "method": {"name": "r²SCAN supercell at one k-point, searched from several starting structures in PBEsol, corrected for its size, and set against HSE06's band edges", "program": "VASP 6.6.1, with our DFT code for the band edges and the permittivity, and pydefect 0.10.1 for the correction", "known_error": "Twenty-four acceptors' levels were 0.26 eV from measured ones on average, and mostly too deep; formation energies were 0.5 eV off for Schottky and Frenkel pairs, nearly all in halides, and a like calculation of neutral oxygen vacancies was 0.8 eV off."}, "notes": ["Charges from +1 to −1 were calculated, in a supercell of 64 atoms whose images lie 9.9 Å apart. There, at one mean-value k-point, away from Γ, VASP relaxed eleven defect structures with PBEsol, and then, with r²SCAN, the best at each charge that the defect held. A relaxation stops, often at its first step in the second functional, once it is predicted to gain under 4 meV more in the first or 8 meV in the second, and that gain is counted. One that runs out of steps may have up to 50 meV left. The size correction (after Kumagai and Oba) uses a static permittivity of 4.9 to 5.4 by axis.", "The remaining notes are on the crystal's structure and ground state.", "The gap of a halide in r²SCAN is typically 25 to 35% too narrow, by our tests."], "caution": "Some of these results are doubtful; see the notes after them.", "structure": {"cell": {"a": 4.943, "c": 13.069}, "sites": [["Li", "3a", 0, 0, 0], ["As", "3b", 0, 0, 0.5], ["F", "18f", 0.0289, 0.4009, 0.2435]], "relaxed_in": "r²SCAN", "starting_structure": "a calculated one from the Materials Project"}, "values": {"host_band_gap_eV": 8.38, "stable_charges": [1, 0, -1], "transition_levels": [{"charges": "+1/0", "above_valence_band_eV": 1.93, "below_conduction_band_eV": 6.44}, {"charges": "0/-1", "above_valence_band_eV": 4.96, "below_conduction_band_eV": 3.41}], "formation_energy_with_fermi_level_at_valence_band_top_eV": {"+1": -0.03, "0": 1.9, "-1": 6.87}, "formation_energy_with_fermi_level_in_mid_gap_eV": 1.9, "growth_for_these_energies": {"favours_the_defect": "most", "chemical_potentials_from_elements_at_0_K_eV": {"O": -1.1, "F": -2.57}, "in_equilibrium_with": ["O₂ gas at 1000 K and 1 bar", "solid LiF from the Materials Project", "solid AsO₂ from the Materials Project"]}, "unpaired_electrons": {"+1": 2, "0": 1, "-1": 0}, "capture_of_a_carrier": {"charge_before": -1, "captures": "hole", "zero_phonon_line_eV": 4.96, "relaxation_energy_eV": 1.9, "mean_phonon_energy_meV": 71, "huang_rhys_factor": 26.9, "classical_barrier_to_nonradiative_capture_eV": 1.24, "emission_peak_if_radiative_eV": 3.07, "emission_width_at_300_K_eV": 0.92}}, "ground_state": {"method": "r²SCAN", "program": "our DFT code", "energy_above_hull_meV_per_atom": 0, "magnetic_order": "none"}, "repeats": [{"of": "the study of a defect", "report": ["With r²SCAN, our DFT code recomputed the charge states that are stable or nearly so, on VASP's structures, with its own PAW files and elemental energies. The conditions of growth, the permittivity and HSE06's shift of the band edges weren't recomputed. Our DFT code's orbitals weren't examined, so VASP's runs decide which states count, and which of them move with a band edge. VASP's values are in brackets. Counting from the valence-band top, it has (+1/0) at 2.00 eV (1.93 eV); (0/−1) at 4.92 eV (4.96 eV). The defect's formation energy in mid-gap is 2.01 eV (1.90 eV), and its emission peaks at 3.07 eV (3.07 eV). The band is 0.91 eV wide (0.92 eV) at 300 K, but that keeps the phonons' energy from VASP's forces. The light is that of the transition that was picked from VASP's levels, and its relaxation is 1.85 eV (1.90 eV)."], "run_times": {"this_calculation": ["Our DFT code, r²SCAN single point, 5 runs (64 atoms, 1 k-point): from 12 s (charged cell) to 63 s (spin-polarised) on 4 vCPUs (Intel Xeon), summing to 2.8 min.", "pydefect, finite-size charge corrections, 3 runs: 2 s each on 4 vCPUs (AMD EPYC), summing to 6 s.", "Our DFT code, r²SCAN single point with band energies (8 atoms, 6×6×6 k-mesh, bands at 26 k-points): 11 s on 4 vCPUs (Intel Xeon).", "Together these used 12 vCPU-minutes."]}}], "notes_on_the_results": {"notes": ["Aligned by the mean electrostatic potential, HSE06's valence-band top lies 1.18 eV below r²SCAN's, and its conduction-band bottom 0.56 eV above r²SCAN's, whose gap is 6.64 eV with the supercell's settings. Unless it is said below, a deep level stays put while those edges move, so its depth changes by that edge's shift.", "At a charge of −1, it has 1 As at 1.64 Å and 1 Li at 1.82 Å, where F had 1 As at 1.74 Å and 1 Li at 2.02 Å. At a charge of 0, with one unpaired electron and 90% of the atoms' spin on one O, it has 1 As at 1.78 Å and 1 Li at 2.06 Å, where F had 1 As at 1.74 Å and 1 Li at 2.02 Å. At a charge of +1, with two unpaired electrons and 86% of the atoms' spin on one O, it has 1 As at 2.00 Å, 1 Li at 2.28 Å and 2 F at 2.34 to 2.43 Å, where F had 1 As at 1.74 Å, 1 Li at 2.02 Å and 2 F at 2.46 Å.", "At a charge of −1 the defect can capture a hole from the valence-band top, which frees 4.96 eV. The atoms then move, by 2.3 amu^½ Å in mass-weighted distance, and give 1.90 eV to phonons, so the emission peaks at 3.07 eV. Of that relaxation, 0.67 eV is the correction for the cell's size, mostly for the ions' polarisation beyond it. The motion and its forces are only those within the cell. By the forces that set off that motion, the phonons' mean energy is 71 meV, and so the Huang–Rhys factor is 27. That makes the band 0.86 eV wide at half its height in the cold, and 0.92 eV at 300 K. The two states' parabolas cross 1.2 eV up, which is the classical barrier to capture without light. Any error in HSE06's gap passes into these energies. Stiff modes rule the phonons' mean energy, so the Huang–Rhys factor is a lower bound. The hole is taken from its band's edge, though by this method it first traps itself in this crystal, by 1.85 eV, which would lower the zero-phonon line by as much. In our tests in GaN, this method's emission peaks were 0.15 to 0.9 eV too low.", "F₂ and O₂ are taken as no richer than at 1000 K and 1 bar, and all else is at 0 K. With the Fermi level less than 0.03 eV above the valence-band top, or less than 1.51 eV below the conduction-band bottom, its energy is below zero, so it would form until it had pushed the Fermi level back.", "By this method, the last hole at a charge of +1 is bound hardly more deeply, if at all, than one that traps itself in the perfect crystal, which gains 1.85 eV with its self-interaction avoided. So it may belong or pass to the host, and that charge may not be stable. Each charge's spin was chosen at a k-point that splits degenerate levels, and in PBEsol unless another came close there, so a higher one may be the true one. Only the nearest neighbours are listed, so longer bonds may be left out. HSE06 often makes so wide a gap too narrow, by a few tenths of an eV or, in the widest, by over 2 eV, so levels may lie further from one edge or both than is given, and one just inside the true gap may be missed. The edges' error also passes into the formation energies of charged states, and of those with a shallow or localised carrier."]}, "run_times": {"this_property": ["Our DFT code, r²SCAN single point (8 atoms, 100 k-points): 5 s on 4 vCPUs (Intel Xeon).", "Our DFT code, HSE06 single point with band energies (8 atoms, 4×4×4 k-mesh, bands at 2 k-points): 12 s on 16 vCPUs (Intel Xeon).", "Our DFT code, r²SCAN single point with band energies (8 atoms, 6×6×6 k-mesh, bands at 4 k-points): 7 s on 4 vCPUs (Intel Xeon).", "Our DFT code, r²SCAN DFPT Γ-point phonons, permittivity and Born charges with their ground state (8 atoms, 100 k-points, further k-points of its own for the field's response): 9 s on 16 vCPUs (AMD EPYC).", "pydefect, finite-size charge corrections, 11 runs: 2 to 3 s each on 4 vCPUs (AMD EPYC), summing to 28 s.", "Its runs, timed or not, include those on the perfect crystal, and any on an element, but not those behind its hull of competing phases."]}}